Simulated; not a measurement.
{"formula": "Rb2K5O2Br3", "space_group": "I4/mmm", "property": "relaxed structure and formation energy", "method": {"name": "r²SCAN+rVV10", "program": "dft"}, "notes": ["A learned potential took the relaxation's first steps, and DFT finished it. No distortion of lower symmetry was looked for, except any that an order of spins or orbitals brings, so the crystal may be unstable against one.", "The hull is built from a list of measured and predicted phases of these elements, in the same method. Most of those were relaxed by a learned potential and then loosely by DFT, which in a few left the potential's cell as it was.", "A label such as K1 counts that element's sites, in the structure's order.", "The formation energy is relative to bcc Rb, bcc K, O₂ molecules and solid Br₂.", "Our list of phases has no other structure of this formula, so none was compared.", "The gap in r²SCAN+rVV10 is typically 20 to 30% too narrow, by our tests."], "structure": {"cell": {"a": 5.143, "c": 27.315}, "sites": [["Rb", "4e", 0, 0, 0.1919], ["K", "2a", 0, 0, 0], ["K", "8g", 0, 0.5, 0.0932], ["O", "4e", 0, 0, 0.095], ["Br", "2b", 0, 0, 0.5], ["Br", "4e", 0, 0, 0.3205]], "relaxed_in": "r²SCAN+rVV10", "before_relaxation": {"source": "a calculated one from the Alexandria database", "space_group": "I4/mmm", "cell": {"a": 5.266, "c": 28.112}, "sites": [["Rb", "4e", 0, 0, 0.191], ["K", "2a", 0, 0, 0], ["K", "8g", 0, 0.5, 0.0936], ["O", "4e", 0, 0, 0.0948], ["Br", "2b", 0, 0, 0.5], ["Br", "4e", 0, 0, 0.3193]]}}, "values": {"formation_energy_eV_per_atom": -1.605, "energy_above_hull_meV_per_atom": 0, "cohesive_energy_eV_per_atom": 2.97, "band_gap_eV": 1.25, "gap_is_direct": true, "least_direct_gap_eV": 1.25, "density_g_per_cm3": 2.93, "volume_Å3_per_atom": 30.1, "magnetic_order": "none", "dimensions_of_bonding": 3, "is_polar": false, "nearest_neighbours_Å": {"K–O": 2.57, "Rb–O": 2.65, "K–Br": 3.49}, "neighbours": {"Rb": "1 O at 2.65 Å and 5 Br (1 at 3.51 and 4 at 3.65 Å) [RbOBr₅ octahedron, angles 85 to 95°]", "K1": "2 O at 2.59 Å (180° apart), 8 K at 3.62 Å and 4 Br at 3.64 Å [KO₂Br₄ octahedron]", "K2": "2 O at 2.57 Å (178° apart), 4 Br (2 at 3.49 and 2 at 3.62 Å) and 6 K (2 at 3.62 and 4 at 3.64 Å) [KO₂Br₄ octahedron, angles 87 to 95°]", "O": "5 K (4 at 2.57 and 1 at 2.59 Å) and 1 Rb at 2.65 Å", "Br1": "12 K (8 at 3.62 and 4 at 3.64 Å)", "Br2": "4 K at 3.49 Å and 5 Rb (1 at 3.51 and 4 at 3.65 Å)"}, "shortest_distances_of_other_pairs_Å": {"Rb–K": 3.73}, "lowest_mixture_of_other_formulas": [{"formula": "Rb2K2OBr2", "space_group": "I4/mmm", "share_of_atoms": 0.583, "formation_energy_eV_per_atom": -1.663, "structure_is_from": "Alexandria"}, {"formula": "K6OBr4", "space_group": "R-3c", "share_of_atoms": 0.229, "formation_energy_eV_per_atom": -1.779, "structure_is_by_analogy": true}, {"formula": "K2O", "space_group": "Fm-3m", "share_of_atoms": 0.188, "formation_energy_eV_per_atom": -1.214, "structure_is_from": "the Materials Project"}], "energy_above_that_mixture_meV_per_atom": 0}, "notes_on_the_results": {"notes": ["The relaxed crystal is itself among the listed phases, one from Alexandria.", "No moments survive from a start with parallel spins.", "The band gap is direct, at Γ."], "on_the_method": {"known_error": "On compounds with a large volume per atom in our tests, it missed measured formation enthalpies by 0.06 eV per atom and volumes by 1.7% on average. Its competing phases and elements may have used any of our builds. Put on one zero, their energies agreed within 0.13 meV per atom in nine of ten, but about one magnetic run in fifty ended in another state."}}, "run_times": {"relaxation_and_ground_state": ["The learned potential PET-MAD, first guess at the structure, which DFT may not use (12 atoms): 10 s on 4 vCPUs (Intel Xeon).", "r²SCAN+rVV10 single point, 2 runs (12 atoms): 6 s (25 k-points, spin-polarised) and 22 s (100 k-points) on 4 vCPUs.", "r²SCAN+rVV10 relaxation (12 atoms, 25 k-points, 5 steps): 8 s on 4 vCPUs (AMD EPYC).", "r²SCAN+rVV10 single point with band energies, 2 runs (12 atoms, 25 k-points): 4 s (bands at 3 k-points) and 8 s (bands at 31 k-points) on 4 vCPUs (AMD EPYC).", "Together these used 3.9 vCPU-minutes."]}}